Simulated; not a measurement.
{"formula": "LiAg5Cl8", "space_group": "I-4", "property": "band gap", "method": {"name": "HSE06, without phonons or spin–orbit coupling", "program": "dft", "known_error": "In our tests HSE06 closed several narrow gaps, of up to 0.3 eV, and an optical one of 0.75 eV. A zero can also be false where the real crystal has a lower symmetry."}, "notes": ["The calculation keeps the crystal's symmetry, so it could miss a gap that needs orbitals or charges to order, or atoms to pair."], "caution": "The crystal's structure or ground state is in some doubt; see the notes after the results.", "values": {"band_gap_eV": 0.0}, "structure": {"cell": {"a": 8.798, "c": 7.996}, "sites": [["Li", "2a", 0, 0, 0], ["Ag", "2c", 0, 0.5, 0.25], ["Ag", "8g", 0.2219, 0.25, 0.6298], ["Cl", "8g", 0.0393, 0.2274, 0.3633], ["Cl", "8g", 0.0365, 0.2581, 0.8979]], "relaxed_in": "r²SCAN", "starting_structure": "a calculated one from the Alexandria database"}, "ground_state": {"method": "r²SCAN", "program": "dft", "energy_above_hull_meV_per_atom": 27, "band_gap_eV": 0.0, "magnetic_order": "none"}, "notes_on_the_results": {"notes": ["The remaining notes are on the crystal's structure and ground state.", "The ground state's Fermi level lies about 0.4 eV below a gap of about 2.5 eV, with 2 holes between them for every 14 atoms.", "By the formula's charges, there are holes on its Ag or its anions, which r²SCAN may spread too far. So the real crystal may have moments or a gap, as most other salts with such holes do in our calculations."]}, "run_times": {"this_property": ["HSE06 single point with band energies (14 atoms, 45 k-points, bands at 12 k-points): 80 s on 16 vCPUs (Intel Xeon).", "HSE06 single point (14 atoms, 45 k-points): 24 s on 16 vCPUs (Intel Xeon).", "Together these used 28 vCPU-minutes."]}}